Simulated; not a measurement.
{"formula": "Mg2Mn3VS8", "space_group": "C2/m", "property": "electric field gradients and quadrupole couplings", "method": {"name": "r²SCAN", "program": "dft", "known_error": "In our tests on 74 crystals, none a known magnet or with a U, 83 quadrupole couplings lay typically 10% from the measured ones, but small ones can be far off, and in four salts with nearly degenerate d orbitals Fe's Mössbauer splittings were mostly 1.6 to 3 times too large."}, "notes": ["The gradients are for atoms at rest. Vzz is the tensor's principal value of largest size. A coupling is the size of eQVzz/h, for the isotope's tabulated quadrupole moment Q (Stone, IAEA, INDC(NDS)-0833, 2021). A site's number counts its element's sites in the structure's order.", "The gradients are those of the magnetic state, whose order, uneven filling of the orbitals or slight distortion can give a site a gradient or an asymmetry that the structure's symmetry forbids. Where it makes a site's atoms differ, the largest is given. An NQR line leaves out the hyperfine field of that order, which would split it.", "The remaining notes are on the crystal's structure and ground state.", "r²SCAN can choose the wrong magnetic order, or give one to a crystal that really has none."], "caution": "Some of these results are doubtful; see the notes after them.", "structure": {"cell": {"a": 13.082, "b": 7.029, "c": 6.986, "beta": 122.07}, "sites": [["Mg", "4i", 0.3711, 0, 0.1139], ["Mn", "2a", 0, 0, 0], ["Mn", "4f", 0.25, 0.25, 0.5], ["V", "2c", 0, 0, 0.5], ["S", "4i", 0.2237, 0, 0.7061], ["S", "4i", 0.2413, 0, 0.2664], ["S", "8j", 0.0093, 0.2322, 0.253]], "relaxed_in": "r²SCAN", "starting_structure": "a calculated one from the Materials Project"}, "values": {"sites": {"Mg": {"Vzz_1e21_V_per_m2": -0.54, "asymmetry": 0.82, "isotope": "25Mg", "quadrupole_coupling_size_MHz": 2.62, "highest_NQR_line_MHz": 0.714}, "Mn1": {"Vzz_1e21_V_per_m2": 0.58, "asymmetry": 0.97, "isotope": "55Mn", "quadrupole_coupling_size_MHz": 4.64, "highest_NQR_line_MHz": 1.23}, "Mn2": {"Vzz_1e21_V_per_m2": -1.01, "asymmetry": 0.61, "isotope": "55Mn", "quadrupole_coupling_size_MHz": 8.02, "highest_NQR_line_MHz": 2.26}, "V": {"Vzz_1e21_V_per_m2": -5.78, "asymmetry": 0.63, "Vzz_axis": "at 68° to its shortest bond (to S)", "isotope": "51V", "quadrupole_coupling_size_MHz": 7.27, "highest_NQR_line_MHz": 1.49}, "S1": {"Vzz_1e21_V_per_m2": -2.37, "asymmetry": 0.37, "isotope": "33S", "quadrupole_coupling_size_MHz": 3.98, "highest_NQR_line_MHz": 2.04}, "S2": {"Vzz_1e21_V_per_m2": -4.31, "asymmetry": 0.08, "isotope": "33S", "quadrupole_coupling_size_MHz": 7.23, "highest_NQR_line_MHz": 3.62}, "S3": {"Vzz_1e21_V_per_m2": 4.25, "asymmetry": 0.26, "isotope": "33S", "quadrupole_coupling_size_MHz": 7.13, "highest_NQR_line_MHz": 3.61}}}, "ground_state": {"method": "r²SCAN", "program": "dft", "energy_above_hull_meV_per_atom": 54, "magnetic_order": "ferrimagnetic"}, "notes_on_the_results": {"notes": ["By Löwdin's projections, V's d orbitals hold 3.56 electrons, and dxy + dx²−y² − (dxz + dyz)/2 − dz² is −0.47, with z along the axis of Vzz. These counts move charge from anions to cations, so they compare only between sites with like neighbours, and to about 0.03 electron. A positive imbalance makes Vzz more positive, but uneven p orbitals, which aren't counted, often outweigh it.", "Where the asymmetry is near 1, Vzz's sign and axis say little.", "The remaining notes are on the crystal's structure and ground state.", "The crystal's relaxation began in space group R-3m with 14 atoms in the primitive cell, and didn't keep that symmetry.", "Against the structure on which the magnetic orders were first compared, the lowest one's relaxation strains the crystal by up to 7.6% and shifts atoms by up to 0.14 Å.", "Calculated moments can open a gap as narrow as this crystal's in one that is really a metal, as r²SCAN's do in TaSe₂, though a real gap may also be wider."]}, "run_times": {"this_property": ["r²SCAN single point with electric field gradients (14 atoms, 144 k-points, spin-polarised): 32 s on 16 vCPUs (AMD EPYC).", "r²SCAN single point (14 atoms, 144 k-points, spin-polarised): 43 s on 16 vCPUs (AMD EPYC).", "Together these used 20 vCPU-minutes."]}}